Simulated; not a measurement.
{"material": "NbPt₂ on β-Ga₂O₃(010)", "family": "contacts to zinc oxide and gallium oxide", "design": {"semiconductor": "beta-Ga2O3", "face": "(010)", "contact": "NbPt2"}, "name": "NbPt₂ on β-Ga₂O₃(010)", "semiconductor": "beta-Ga2O3", "semiconductor_face": "(010)", "contact": "NbPt2", "contact_structure": "relaxed from COD 1523673", "contact_space_group": "Immm", "spin": "none, so any magnetic order is left out", "terminating_element": null, "segregated_element": null, "method": "Periodic cells of alternating semiconductor and contact, each with two interfaces and its own orientation of the contact, which takes the strain. The learned potential PET-MAD chose each cell's endings and arrangement. The DFT code then relaxed all but the semiconductor's middle in r²SCAN (PAW, 480 eV). A barrier joins r²SCAN's Fermi level to the bulk's HSE06 band edges through the electrostatic potential in that middle. It and the interface energy are means of the cell's two interfaces. The interface energy is against the bulk semiconductor and the strained contact, whose strain energy is the learned potential's, at the chemical potentials given, which are in the middle of any range that is left free, and against the pure element for any added atoms. That with no reservoir has each cell at the potentials that favour it least, of those that the two crystals allow. A relaxation has settled once its forces are under 0.12 eV/Å and the next step promises under 0.03 eV, or once they are under 0.35 eV/Å and two steps have gained under 0.03 eV.", "check_against_measurements": {"summary": "This method failed its comparison with measurements on such contacts. Against published electron barriers of 28 contacts on ZnO and β-Ga₂O₃, it was 0.57 eV off (root mean square), and 0.28 eV too low on average. The difference between two contacts was 0.75 eV off, which is worse than the 0.25 eV of predicting none, as it makes barriers vary with the metal far more than measured ones do. Compounds and interface energies are unchecked. That comparison came before the search was made to favour stoichiometric faces, and a rerun of most of its cases was still worse than predicting none. The calculated gaps of ZnO and β-Ga₂O₃ are only 2.50 and 4.19 eV, against a measured 3.35 (as quoted in Allen's thesis, University of Canterbury, 2008) and 4.88 (as quoted by Mock et al., Physical Review B 96, 245205, 2017), so hole barriers are probably too low. So these values are this method's, and aren't known to be a real contact's.", "properties": {}}, "notes": ["with one cell, the barrier is that of the arrangement found, and another search could give a different one", "every interface is clean and at 0 K; the search lets the outer 3 to 4 Å of each crystal mix, which for a reactive metal can take up most or all of the contact, as that may be only 11 Å thick", "the search is short and can miss the lowest arrangement, and the barriers have no image lowering or band bending", "the k-mesh is shifted to leave out the zone's centre, so states at a band's very edge aren't sampled; a negative barrier means that the Fermi level lies in the band, and its size is rough", "in choosing the cells, any more or less O than a stoichiometric face has was priced at whichever end of the semiconductor's range of chemical potentials favours it least"], "caution": "Some of these results are doubtful; see the notes after them.", "electron_barrier_eV": 0.39, "hole_barrier_eV": 3.79, "hse06_band_gap_eV": 4.19, "interface_energy_J_per_m2": 1.36, "interface_energy_with_no_reservoir_J_per_m2": 1.63, "values_are": "means over the cells", "cells_without_a_result": 0, "barrier_standard_error_eV": 0.27, "barrier_standard_error_is": "from the 0.27 eV by which such a contact's cells usually scatter", "chemical_potentials_against_the_elements_eV": {"Ga": -2.61, "O": -1.74, "Nb": -1.16, "Pt": -0.58}, "cells": [{"contact_face": "(001)", "contact_strains_percent": [3.4, -0.1], "area_angstrom2": 69.1, "formula": "Ga56Nb20O84Pt36", "electron_barrier_eV": 0.39, "hole_barrier_eV": 3.79, "interface_energy_J_per_m2": 1.36, "k_mesh": [6, 2, 1], "largest_force_eV_per_angstrom": 0.069, "relaxation_settled": true, "thickest_mixed_layer_angstrom": 0.0, "contact_atoms": 56, "contact_atoms_over_3.6_angstrom_from_the_semiconductors": 36, "structure_from_the_learned_potential": {"lattice_angstrom": [[5.808, 0.0, 0.0], [2.884, 11.902, 0.0], [2.847, 3.97, 35.015]], "species": ["Pt", "Pt", "Pt", "Pt", "Pt", "Pt", "Pt", "Pt", "Pt", "Pt", "Pt", "Pt", "Nb", "Nb", "Nb", "Nb", "Ga", "Ga", "O", "O", "O", "O", "Ga", "Ga", "O", "O", "O", "O", "O", "O", "Ga", "Ga", "O", "O", "Ga", "Ga", "Ga", "Ga", "O", "O", "O", "O", "O", "O", "Ga", "Ga", "Ga", "Ga", "Ga", "Ga", "O", "O", "O", "O", "O", "O", "Ga", "Ga", "Ga", "Ga", "O", "O", "O", "O", "O", "O", "Ga", "Ga", "Ga", "Ga", "O", "O", "O", "O", "O", "O", "Ga", "Ga", "Ga", "Ga", "O", "O", "O", "O", "O", "O", "Ga", "Ga", "Ga", "Ga", "O", "O", "O", "O", "O", "O", "Ga", "Ga", "Ga", "Ga", "O", "O", "O", "O", "O", "O", "Ga", "Ga", "Ga", "Ga", "O", "O", "O", "O", "O", "O", "Ga", "Ga", "Ga", "Ga", "O", "O", "O", "O", "O", "O", "Ga", "Ga", "Ga", "Ga", "O", "O", "O", "O", "O", "O", "Ga", "Ga", "Ga", "Ga", "O", "O", "O", "O", "O", "O", "O", "O", "Ga", "Ga", "O", "O", "O", "O", "Ga", "Ga", "Nb", "Nb", "Nb", "Nb", "Pt", "Pt", "Pt", "Pt", "Pt", "Pt", "Pt", "Pt", "Pt", "Pt", "Pt", "Pt", "Nb", "Nb", "Nb", "Nb", "Nb", "Nb", "Pt", "Pt", "Pt", "Pt", "Pt", "Pt", "Pt", "Pt", "Pt", "Pt", "Pt", "Pt", "Nb", "Nb", "Nb", "Nb", "Nb", "Nb"], "cartesian_positions_angstrom": [[2.918, 11.894, -14.809], [5.826, 11.894, -14.815], [2.934, 4.001, -14.759], [5.834, 7.889, -14.756], [5.847, 3.989, -14.711], [2.925, 7.908, -14.71], [4.372, 9.937, -13.319], [4.378, 1.967, -13.317], [1.496, 1.983, -13.181], [7.252, 9.902, -13.173], [4.392, 5.933, -13.142], [1.483, 5.962, -13.049], [2.899, 11.896, -12.141], [5.805, 11.897, -12.129], [3.033, 3.921, -12.095], [5.684, 7.973, -12.095], [2.88, 6.828, -10.993], [5.817, 5.071, -10.995], [4.408, 7.978, -10.585], [4.379, 11.834, -10.577], [4.283, 3.919, -10.574], [4.339, 0.071, -10.577], [1.268, 2.074, -10.557], [7.428, 9.827, -10.55], [1.581, 3.977, -10.534], [7.108, 7.924, -10.521], [2.895, 6.033, -9.245], [5.799, 5.866, -9.246], [5.968, 9.811, -9.145], [2.724, 2.089, -9.145], [4.315, 1.148, -9.073], [4.379, 10.754, -9.074], [5.936, 1.982, -9.079], [2.76, 9.918, -9.073], [2.973, 4.137, -9.031], [5.713, 7.762, -9.033], [2.893, 7.03, -7.675], [5.795, 4.87, -7.676], [4.302, 0.058, -7.6], [4.394, 11.844, -7.601], [4.19, 3.984, -7.587], [4.499, 7.916, -7.589], [1.581, 3.903, -7.605], [7.108, 7.997, -7.604], [7.316, 10.016, -7.551], [1.375, 1.884, -7.552], [4.341, 10.818, -6.057], [4.349, 1.084, -6.056], [2.978, 4.094, -6.04], [5.713, 7.807, -6.041], [2.734, 9.937, -6.084], [5.957, 1.965, -6.086], [5.925, 9.83, -6.102], [2.766, 2.071, -6.102], [2.85, 6.021, -6.121], [5.844, 5.88, -6.123], [5.802, 4.873, -4.557], [2.89, 7.029, -4.557], [7.328, 10.013, -4.557], [1.364, 1.888, -4.557], [4.192, 3.996, -4.557], [4.5, 7.906, -4.557], [1.58, 3.888, -4.557], [7.111, 8.013, -4.557], [4.309, 0.045, -4.557], [4.382, 11.857, -4.557], [4.339, 10.824, -3.038], [4.352, 1.078, -3.038], [2.982, 4.062, -3.038], [5.709, 7.839, -3.038], [2.729, 9.947, -3.038], [5.962, 1.955, -3.038], [5.926, 9.839, -3.038], [2.766, 2.062, -3.038], [2.847, 5.996, -3.038], [5.844, 5.906, -3.038], [5.802, 4.873, -1.519], [2.89, 7.029, -1.519], [7.328, 10.013, -1.519], [1.364, 1.888, -1.519], [4.192, 3.996, -1.519], [4.5, 7.906, -1.519], [1.58, 3.888, -1.519], [7.111, 8.013, -1.519], [4.309, 0.045, -1.519], [4.382, 11.857, -1.519], [4.339, 10.824, 0.0], [4.352, 1.078, 0.0], [2.982, 4.062, 0.0], [5.709, 7.839, 0.0], [2.729, 9.947, 0.0], [5.962, 1.955, 0.0], [5.926, 9.839, 0.0], [2.766, 2.062, 0.0], [2.847, 5.996, 0.0], [5.844, 5.906, 0.0], [5.802, 4.873, 1.519], [2.89, 7.029, 1.519], [7.328, 10.013, 1.519], [1.364, 1.888, 1.519], [4.192, 3.996, 1.519], [4.5, 7.906, 1.519], [1.58, 3.888, 1.519], [7.111, 8.013, 1.519], [4.309, 0.045, 1.519], [4.382, 11.857, 1.519], [4.339, 10.824, 3.038], [4.352, 1.078, 3.038], [2.982, 4.062, 3.038], [5.709, 7.839, 3.038], [2.729, 9.947, 3.038], [5.962, 1.955, 3.038], [5.926, 9.839, 3.038], [2.766, 2.062, 3.038], [2.847, 5.996, 3.038], [5.844, 5.906, 3.038], [5.802, 4.873, 4.557], [2.89, 7.029, 4.557], [7.328, 10.013, 4.557], [1.364, 1.888, 4.557], [4.192, 3.996, 4.557], [4.5, 7.906, 4.557], [1.58, 3.888, 4.557], [7.111, 8.013, 4.557], [4.309, 0.045, 4.557], [4.382, 11.857, 4.557], [4.342, 10.848, 6.121], [4.348, 1.054, 6.122], [2.974, 4.065, 6.032], [5.717, 7.838, 6.032], [2.742, 9.94, 6.076], [5.948, 1.963, 6.074], [5.929, 9.858, 6.081], [2.762, 2.045, 6.082], [2.837, 6.007, 6.095], [5.857, 5.896, 6.095], [1.361, 1.811, 7.52], [7.329, 10.093, 7.521], [2.851, 7.103, 7.568], [5.839, 4.801, 7.568], [4.472, 7.934, 7.556], [4.218, 3.968, 7.557], [7.072, 8.048, 7.619], [1.619, 3.856, 7.619], [4.342, 11.818, 7.709], [4.352, 0.086, 7.711], [5.934, 9.928, 9.005], [2.76, 1.974, 9.007], [5.611, 8.028, 9.035], [3.078, 3.877, 9.036], [5.826, 5.885, 9.064], [2.857, 6.019, 9.063], [5.868, 2.028, 9.058], [2.825, 9.879, 9.06], [4.359, 11.026, 9.46], [4.336, 0.878, 9.464], [1.32, 2.025, 10.582], [7.373, 9.875, 10.583], [7.244, 5.951, 10.62], [4.341, 5.952, 10.63], [5.774, 11.9, 11.525], [5.792, 0.009, 11.628], [2.875, 3.957, 11.661], [5.81, 7.946, 11.666], [5.8, 3.987, 11.804], [2.881, 7.917, 11.802], [4.334, 9.945, 13.203], [4.337, 1.965, 13.204], [1.442, 1.944, 13.245], [7.232, 9.959, 13.245], [7.243, 5.952, 13.303], [4.338, 5.953, 13.297], [5.772, 7.963, 14.637], [2.884, 7.957, 14.667], [8.682, 11.899, 14.627], [5.789, 3.949, 14.663], [5.777, 11.898, 14.622], [2.899, 3.944, 14.637], [4.332, 5.96, 16.05], [7.24, 5.962, 16.054], [7.23, 9.927, 16.029], [4.34, 1.956, 16.01], [4.328, 9.935, 16.014], [1.442, 1.963, 16.028], [5.779, 7.954, 17.473], [2.882, 7.961, 17.493], [8.681, 11.893, 17.474], [5.787, 3.956, 17.448], [5.777, 11.886, 17.49], [2.887, 3.957, 17.451], [7.23, 9.918, 18.876], [4.328, 9.922, 18.88], [1.448, 1.954, 18.868], [7.239, 5.968, 18.842], [4.338, 1.962, 18.837], [4.322, 5.972, 18.867]]}, "structure_relaxed_in_r2scan": {"lattice_angstrom": [[5.808, 0.0, 0.0], [2.884, 11.902, 0.0], [2.811, 3.972, 35.017]], "species": ["Pt", "Pt", "Pt", "Pt", "Pt", "Pt", "Pt", "Pt", "Pt", "Pt", "Pt", "Pt", "Nb", "Nb", "Nb", "Nb", "Ga", "Ga", "O", "O", "O", "O", "Ga", "Ga", "O", "O", "O", "O", "O", "O", "Ga", "Ga", "O", "O", "Ga", "Ga", "Ga", "Ga", "O", "O", "O", "O", "O", "O", "Ga", "Ga", "Ga", "Ga", "Ga", "Ga", "O", "O", "O", "O", "O", "O", "Ga", "Ga", "Ga", "Ga", "O", "O", "O", "O", "O", "O", "Ga", "Ga", "Ga", "Ga", "O", "O", "O", "O", "O", "O", "Ga", "Ga", "Ga", "Ga", "O", "O", "O", "O", "O", "O", "Ga", "Ga", "Ga", "Ga", "O", "O", "O", "O", "O", "O", "Ga", "Ga", "Ga", "Ga", "O", "O", "O", "O", "O", "O", "Ga", "Ga", "Ga", "Ga", "O", "O", "O", "O", "O", "O", "Ga", "Ga", "Ga", "Ga", "O", "O", "O", "O", "O", "O", "Ga", "Ga", "Ga", "Ga", "O", "O", "O", "O", "O", "O", "Ga", "Ga", "Ga", "Ga", "O", "O", "O", "O", "O", "O", "O", "O", "Ga", "Ga", "O", "O", "O", "O", "Ga", "Ga", "Nb", "Nb", "Nb", "Nb", "Pt", "Pt", "Pt", "Pt", "Pt", "Pt", "Pt", "Pt", "Pt", "Pt", "Pt", "Pt", "Nb", "Nb", "Nb", "Nb", "Nb", "Nb", "Pt", "Pt", "Pt", "Pt", "Pt", "Pt", "Pt", "Pt", "Pt", "Pt", "Pt", "Pt", "Nb", "Nb", "Nb", "Nb", "Nb", "Nb"], "cartesian_positions_angstrom": [[2.94, 11.9, -14.817], [5.851, 11.893, -14.849], [2.942, 4.022, -14.755], [5.888, 7.874, -14.751], [5.888, 3.999, -14.775], [2.949, 7.886, -14.772], [4.371, 9.901, -13.374], [4.403, 1.994, -13.366], [1.465, 2.046, -13.152], [7.304, 9.833, -13.15], [4.463, 5.905, -13.157], [1.556, 5.98, -12.995], [2.91, 11.89, -12.167], [5.814, 11.892, -12.181], [3.071, 3.91, -12.111], [5.648, 7.983, -12.116], [2.843, 6.85, -10.978], [5.831, 5.06, -11.002], [4.387, 7.976, -10.572], [4.405, 11.796, -10.582], [4.282, 3.906, -10.55], [4.317, 0.106, -10.582], [1.255, 2.059, -10.57], [7.432, 9.844, -10.561], [1.588, 3.964, -10.505], [7.072, 7.945, -10.48], [2.88, 6.029, -9.224], [5.795, 5.871, -9.235], [5.96, 9.816, -9.095], [2.72, 2.088, -9.101], [4.309, 1.142, -9.082], [4.377, 10.767, -9.079], [5.933, 1.975, -9.062], [2.756, 9.925, -9.059], [2.972, 4.129, -9.047], [5.694, 7.772, -9.049], [2.882, 7.022, -7.674], [5.795, 4.879, -7.683], [4.3, 0.058, -7.589], [4.384, 11.848, -7.586], [4.187, 3.998, -7.578], [4.492, 7.902, -7.575], [1.578, 3.908, -7.573], [7.102, 7.994, -7.57], [7.311, 10.016, -7.567], [1.371, 1.886, -7.567], [4.338, 10.818, -6.068], [4.349, 1.084, -6.069], [2.975, 4.091, -6.063], [5.715, 7.809, -6.064], [2.725, 9.948, -6.069], [5.961, 1.955, -6.067], [5.924, 9.833, -6.071], [2.763, 2.069, -6.072], [2.848, 6.019, -6.103], [5.836, 5.88, -6.107], [5.802, 4.873, -4.557], [2.89, 7.029, -4.557], [7.328, 10.013, -4.557], [1.364, 1.888, -4.557], [4.192, 3.996, -4.557], [4.5, 7.906, -4.557], [1.58, 3.888, -4.557], [7.111, 8.013, -4.557], [4.309, 0.045, -4.557], [4.382, 11.857, -4.557], [4.339, 10.824, -3.038], [4.352, 1.078, -3.038], [2.982, 4.062, -3.038], [5.709, 7.839, -3.038], [2.729, 9.947, -3.038], [5.962, 1.955, -3.038], [5.926, 9.839, -3.038], [2.766, 2.062, -3.038], [2.847, 5.996, -3.038], [5.844, 5.906, -3.038], [5.802, 4.873, -1.519], [2.89, 7.029, -1.519], [7.328, 10.013, -1.519], [1.364, 1.888, -1.519], [4.192, 3.996, -1.519], [4.5, 7.906, -1.519], [1.58, 3.888, -1.519], [7.111, 8.013, -1.519], [4.309, 0.045, -1.519], [4.382, 11.857, -1.519], [4.339, 10.824, 0.0], [4.352, 1.078, 0.0], [2.982, 4.062, 0.0], [5.709, 7.839, 0.0], [2.729, 9.947, 0.0], [5.962, 1.955, 0.0], [5.926, 9.839, 0.0], [2.766, 2.062, 0.0], [2.847, 5.996, 0.0], [5.844, 5.906, 0.0], [5.802, 4.873, 1.519], [2.89, 7.029, 1.519], [7.328, 10.013, 1.519], [1.364, 1.888, 1.519], [4.192, 3.996, 1.519], [4.5, 7.906, 1.519], [1.58, 3.888, 1.519], [7.111, 8.013, 1.519], [4.309, 0.045, 1.519], [4.382, 11.857, 1.519], [4.339, 10.824, 3.038], [4.352, 1.078, 3.038], [2.982, 4.062, 3.038], [5.709, 7.839, 3.038], [2.729, 9.947, 3.038], [5.962, 1.955, 3.038], [5.926, 9.839, 3.038], [2.766, 2.062, 3.038], [2.847, 5.996, 3.038], [5.844, 5.906, 3.038], [5.802, 4.873, 4.557], [2.89, 7.029, 4.557], [7.328, 10.013, 4.557], [1.364, 1.888, 4.557], [4.192, 3.996, 4.557], [4.5, 7.906, 4.557], [1.58, 3.888, 4.557], [7.111, 8.013, 4.557], [4.309, 0.045, 4.557], [4.382, 11.857, 4.557], [4.349, 10.851, 6.136], [4.348, 1.05, 6.138], [2.977, 4.061, 6.057], [5.717, 7.84, 6.056], [2.743, 9.956, 6.058], [5.954, 1.946, 6.06], [5.932, 9.862, 6.051], [2.765, 2.039, 6.052], [2.844, 6.002, 6.075], [5.851, 5.898, 6.076], [1.36, 1.821, 7.532], [7.343, 10.081, 7.531], [2.852, 7.086, 7.567], [5.845, 4.812, 7.567], [4.473, 7.926, 7.548], [4.222, 3.977, 7.549], [7.078, 8.041, 7.579], [1.621, 3.859, 7.581], [4.347, 11.824, 7.7], [4.354, 0.078, 7.704], [5.962, 9.911, 8.969], [2.746, 1.988, 8.978], [5.606, 8.012, 9.05], [3.092, 3.89, 9.054], [5.85, 5.846, 9.066], [2.836, 6.052, 9.065], [5.861, 2.035, 9.039], [2.844, 9.874, 9.047], [4.388, 11.01, 9.462], [4.316, 0.889, 9.472], [1.283, 2.041, 10.595], [7.405, 9.866, 10.596], [7.243, 5.956, 10.665], [4.34, 5.957, 10.651], [5.747, 11.891, 11.469], [5.768, 0.016, 11.642], [2.909, 3.898, 11.635], [5.762, 8.014, 11.634], [5.78, 3.957, 11.851], [2.888, 7.95, 11.855], [4.33, 9.961, 13.254], [4.318, 1.944, 13.253], [1.453, 1.927, 13.236], [7.195, 9.975, 13.233], [7.233, 5.954, 13.332], [4.331, 5.952, 13.3], [5.761, 7.954, 14.638], [2.871, 7.966, 14.663], [8.674, 11.905, 14.619], [5.786, 3.934, 14.648], [5.771, 11.902, 14.662], [2.896, 3.95, 14.638], [4.32, 5.954, 16.06], [7.23, 5.959, 16.086], [7.215, 9.934, 16.035], [4.339, 1.965, 16.058], [4.315, 9.932, 16.056], [1.447, 1.966, 16.04], [5.758, 7.952, 17.458], [2.867, 7.953, 17.44], [8.68, 11.888, 17.464], [5.784, 3.96, 17.414], [5.774, 11.89, 17.443], [2.886, 3.964, 17.439], [7.221, 9.915, 18.879], [4.316, 9.919, 18.836], [1.444, 1.964, 18.863], [7.227, 5.986, 18.853], [4.333, 1.956, 18.835], [4.31, 5.966, 18.86]]}}], "notes_on_the_results": {"notes": ["the search could add or remove atoms at the chemical potentials given, as if from a reservoir, and the interface energy includes what that gained; had the two crystals been their only source, with pure elements left over, the same cells would give 1.63 J/m², or less if those elements reacted in turn", "the valence edge is the highest level on the k-mesh, without spin–orbit coupling, so the gap and the hole barrier may be a little over this method's converged values"]}, "run_times": ["structure search with the learned potential PET-MAD (196 atoms): 1,157 s on 16 vCPUs (AMD EPYC).", "r²SCAN relaxation (196 atoms): 947 s on 16 vCPUs (Intel Xeon).", "r²SCAN single point (196 atoms): 1,262 s on 16 vCPUs (Intel Xeon)."]}